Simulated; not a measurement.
{"formula": "Ca3Ag2Al", "space_group": "P4/mmm", "property": "electric field gradients and quadrupole couplings", "method": {"name": "r²SCAN", "program": "dft", "known_error": "In our tests on 74 crystals, 83 quadrupole couplings of various elements lay typically 10% from the measured ones, and within 25% four times in five, though small ones can be far off."}, "notes": ["The gradients are for atoms at rest. Vzz is the tensor's principal value of largest size. A coupling is the size of eQVzz/h, for the isotope's tabulated quadrupole moment Q (Stone, IAEA, INDC(NDS)-0833, 2021). A site's number counts its element's sites in the structure's order."], "caution": "Some of these results are doubtful; see the notes after them.", "values": {"sites": {"Ca1": {"Vzz_1e21_V_per_m2": -0.87, "asymmetry": 0.0, "isotope": "43Ca", "quadrupole_coupling_size_MHz": 0.86, "highest_NQR_line_MHz": 0.184}, "Ca2": {"Vzz_1e21_V_per_m2": null}, "Ag": {"Vzz_1e21_V_per_m2": null}, "Al": {"Vzz_1e21_V_per_m2": -1.95, "asymmetry": 0.0, "Vzz_axis": "along c", "isotope": "27Al", "quadrupole_coupling_size_MHz": 6.92, "highest_NQR_line_MHz": 2.08}}}, "structure": {"cell": {"a": 3.609, "c": 11.641}, "sites": [["Ca", "1a", 0, 0, 0], ["Ca", "2g", 0, 0, 0.3273], ["Ag", "2h", 0.5, 0.5, 0.1654], ["Al", "1d", 0.5, 0.5, 0.5]], "relaxed_in": "r²SCAN", "starting_structure": "a calculated one from the Alexandria database"}, "ground_state": {"method": "r²SCAN", "program": "dft", "energy_above_hull_meV_per_atom": 54, "magnetic_order": "none"}, "notes_on_the_results": {"notes": ["In 10²¹ V/m², Vzz comes out as −0.17 (asymmetry 0.00) at Ca2 and −0.65 (asymmetry 0.00) at Ag. That isn't given as a value, since it changes much with the k-points.", "At Al, a coarser mesh of k-points changes the gradient by 12%.", "By Löwdin's projections, Al's p orbital along the axis of Vzz holds 1.04 electrons, and the two across it 0.74 each on average. These counts move charge from anions to cations, so they compare only between sites with like neighbours, and to about 0.03 electron. In our tests such counts followed large changes of a gradient, but not always those of about 10%.", "At Ca1, a coarser mesh of k-points may change the gradient by up to a quarter, or by 0.04 × 10²¹ V/m² where it is small."]}, "run_times": {"this_property": ["r²SCAN single point with electric field gradients (6 atoms, 2,560 k-points): 8 s on 16 vCPUs (AMD EPYC).", "r²SCAN single point with electric field gradients (6 atoms, 1,296 k-points): 15 s on 4 vCPUs (AMD EPYC).", "r²SCAN single point (6 atoms, 588 k-points): 14 s on 4 vCPUs (AMD EPYC).", "Together these used 4.1 vCPU-minutes."]}}